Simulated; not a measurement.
{"title": "PH₃(g) + Cl* → PH₂* + HCl(g), at a surface Ge atom on Cl-covered Ge(110)", "sort": "exchange with a surface group", "process": "epitaxy on Ge from the vapour, or its doping, pretreatment or contamination", "equation": "PH₃(g) + Cl* → PH₂* + HCl(g)", "surface": "Cl-covered Ge(110): unreconstructed. Each dangling bond bears Cl. That layer is crowded, so taking an atom from it also relieves strain. The site is a surface Ge atom. In the equation, * marks a group on the surface.", "molecules": ["phosphine"], "series": [{"series": "exchange with a surface group, as the reaction changes (crystal: Ge; face: (110); cover of the other sites: Cl; at a surface Ge atom)", "what_changes": "the reaction", "here": "PH₃(g) + Cl* → PH₂* + HCl(g)"}, {"series": "exchange with a surface group, as the crystal changes (reaction: PH₃(g) + Cl* → PH₂* + HCl(g); face: (110); cover of the other sites: Cl)", "what_changes": "the crystal", "here": "Ge, at a surface Ge atom"}, {"series": "exchange with a surface group, as the face changes (reaction: PH₃(g) + Cl* → PH₂* + HCl(g); crystal: Ge; cover of the other sites: Cl; at a surface Ge atom)", "what_changes": "the face", "here": "(110)"}], "method": {"slab": "The slab has 5 atomic layers, and was built at the bulk's r²SCAN+rVV10 lattice constants. Its lowest layer is held, as is the underside's ending of H. The top's reconstruction and cover were chosen, and weren't tested against others. For this record DFT relaxed all but the 24 held atoms of the slab's 84 (Ge₆₀H₁₂Cl₁₂), in a periodic cell of 12.00 by 11.31 Å at 90° (1.36 nm²) that is 27.5 Å high.", "dft": "Plane-wave PAW DFT in our DFT code, with a cutoff of 510 eV (around which the plane waves fade out), a 2×2 mesh of k-points shifted from Γ by 0.5 and 0.5 of a step, Gaussian smearing of 0.02 eV and a dipole correction. Each gas is one molecule in a box, at the same cutoff. Structures were converged on r²SCAN+rVV10's own forces, to 0.03 eV/Å unless a doubt says otherwise, by our optimiser, in which a learned potential only chooses the next point. Each energy is then a single point with a search for lower electronic states, magnetic ones included. The values in HSE06-D3(BJ), rev-vdW-DF2, RPBE and ωB97M-V are such single points on r²SCAN+rVV10's structures, and not those methods' own minima or saddles. RPBE has no dispersion term, so can put a state that dispersion binds, as it does a large adsorbed molecule, far too high.", "search": "Paths were searched with the potential PET-MAD (PET-MAD-S 1.6, learned from r²SCAN without spin), with D3(BJ) added. From 1 choice of reacting atoms it relaxed 99 poses with the bonds half made, tried to climb from 5 of them to saddles, and drove the bonds from 10 other starts, and found 14 paths, repeats included. 2 of the lowest paths were then tried in DFT. The record gives one that runs downhill from the gas if there is one, and otherwise the lowest, preferring those without side reactions. Each saddle has a negative curvature in DFT, and was followed down on both sides. A lower path, or another reaction altogether, may exist. Any barrier between the gas and the path's start wasn't searched for in DFT.", "clusters": "A value “on a cluster” is the slab's in ωB97M-V, plus the named method's less ωB97M-V's on H12ClGe4P, which is cut from each structure around the reacting atoms, with H on its 9 cut bonds. A gas is its own cluster. Those runs are our DFT code's, all-electron and scalar-relativistic, with the functionals in x2c-TZVPPall with added diffuse functions, and with no counterpoise correction. CCSD(T) is on restricted Hartree–Fock orbitals, with a frozen core and frozen natural orbitals, in x2c-TZVPPall, and MP2 adds the step to x2c-QZVPPall with diffuse functions, without extrapolating. Whatever the cluster leaves out, such as most of a molecule's binding by dispersion, stays the hybrid's. As a test of the cut, the change from r²SCAN+rVV10 to ωB97M-V in the barrier differs by 0.07 eV between cluster and slab, or 3% of that value.", "zero_point_terms": "They are harmonic, from the vibrations of 9 atoms at and around the reacting bonds, with all the others held. Each is for r²SCAN+rVV10's own states, and needn't suit a method whose value is between others.", "warnings": "The optimiser's points go through the program's interface for dynamics, which can warn of a trajectory's energy whenever the search jumps to an unrelated structure. A real change of electronic state at a given structure shows against its single point, and is then listed as a doubt."}, "known_errors": ["This sort of step hasn't been checked against measurements. Where 17 of our saddles' energies from the gas were set against experiments, mostly for small molecules on silicon and metals, r²SCAN+rVV10 was off by 0.38 eV on average (70% of their mean size), and too low in 16. On the same structures the error was 0.30 eV (55%) in rev-vdW-DF2, 0.28 eV (51%) in RPBE.", "In 94 random steps of this kind, a second search with two to four times the tries found a path more than 0.1 eV lower, or one with no barrier, in 6, where barriers averaged 1.0 eV. Six slower ones hadn't ended, and neither search can find a mechanism that wasn't among its routes.", "On our structures, mostly of non-metals, VASP's single points repeated 133 of r²SCAN+rVV10's barriers to 0.008 eV on average (1% of their mean size), and 159 reaction energies to 0.012 eV (1%). A finer k-mesh moved such values by under 0.01 eV on average (under 1%), and by 0.17 eV at most.", "Energies are electronic ones, extrapolated to no smearing, with no zero-point, thermal or entropy terms and no spin–orbit coupling. They hold for this slab and coverage, and the slab's size wasn't varied for this case."], "reacting_bonds": {"site_and_mechanism": "the two bonds swap partners", "bonds_to_form": ["P85–Ge8", "H86–Cl83"], "bonds_to_break": ["P85–H86", "Ge8–Cl83"]}, "outcome": "One saddle was found on the path.", "values": [{"quantity": "barrier", "definition": "The energy of the saddle less that of the path's start.", "eV": {"r²SCAN+rVV10": 2.11, "CCSD(T) on a cluster": 2.18, "HSE06-D3(BJ)": 2.05, "rev-vdW-DF2": 2.01, "RPBE": 2.84, "ωB97M-V": 2.22}, "agreement": "The slab's 4 methods with dispersion span 0.21 eV, or 10% of r²SCAN+rVV10's value.", "zero_point_term_to_add_eV": {"r²SCAN+rVV10": 0.01}}, {"quantity": "saddle's energy from the gas", "definition": "The energy of the saddle less that of the reactants apart. It's negative where the saddle lies below the gas's level.", "eV": {"r²SCAN+rVV10": 1.9, "CCSD(T) on a cluster": 1.98, "HSE06-D3(BJ)": 1.88, "rev-vdW-DF2": 1.74, "RPBE": 2.87, "ωB97M-V": 2.02}, "agreement": "The slab's 4 methods with dispersion agree on the sign, and span 0.28 eV, or 15% of r²SCAN+rVV10's value. RPBE, without dispersion, has the same sign as r²SCAN+rVV10.", "zero_point_term_to_add_eV": {"r²SCAN+rVV10": 0.03}}, {"quantity": "reverse barrier", "definition": "The energy of the saddle less that of the path's end.", "eV": {"r²SCAN+rVV10": 2.05, "CCSD(T) on a cluster": 2.22, "HSE06-D3(BJ)": 2.08, "rev-vdW-DF2": 1.98, "RPBE": 2.65, "ωB97M-V": 2.2}, "agreement": "The slab's 4 methods with dispersion span 0.22 eV, or 11% of r²SCAN+rVV10's value.", "zero_point_term_to_add_eV": {"r²SCAN+rVV10": 0.01}}, {"quantity": "largest rise", "definition": "Each method's own largest rise from one state to a later one, between the reactants and the products, among the states that it calculated. In r²SCAN+rVV10 it's from the path's start to the saddle.", "eV": {"r²SCAN+rVV10": 2.11, "CCSD(T) on a cluster": 2.18, "HSE06-D3(BJ)": 2.05, "rev-vdW-DF2": 2.01, "RPBE": 2.87, "ωB97M-V": 2.22}, "agreement": "The slab's 4 methods with dispersion span 0.21 eV, or 10% of r²SCAN+rVV10's value.", "zero_point_term_to_add_eV": {"r²SCAN+rVV10": 0.01}}, {"quantity": "adsorption energy", "definition": "The energy of the path's start less that of the reactants apart. It's negative where the gas binds, before it reacts. Only places near the reacting sites were searched.", "eV": {"r²SCAN+rVV10": -0.21, "CCSD(T) on a cluster": -0.2, "HSE06-D3(BJ)": -0.18, "rev-vdW-DF2": -0.27, "RPBE": 0.03, "ωB97M-V": -0.21}, "agreement": "The slab's 4 methods with dispersion agree on the sign, and span 0.09 eV, or 43% of r²SCAN+rVV10's value.", "zero_point_term_to_add_eV": {"r²SCAN+rVV10": 0.02}}, {"quantity": "reaction energy", "definition": "The energy of the products apart less that of the reactants apart. It's negative where the step releases energy. The surface after was relaxed from this path's end, and may not be in its lowest form.", "eV": {"r²SCAN+rVV10": 0.05, "CCSD(T) on a cluster": -0.04, "HSE06-D3(BJ)": 0.01, "rev-vdW-DF2": -0.06, "RPBE": 0.18, "ωB97M-V": 0.02}, "agreement": "The slab's 4 methods with dispersion disagree on the sign, and span 0.11 eV. RPBE, without dispersion, has the same sign as r²SCAN+rVV10. CCSD(T) on a cluster has the opposite sign to r²SCAN+rVV10.", "zero_point_term_to_add_eV": {"r²SCAN+rVV10": -0.01}}, {"quantity": "reaction energy before anything leaves", "definition": "The energy of the path's end less that of the reactants apart.", "eV": {"r²SCAN+rVV10": -0.15, "CCSD(T) on a cluster": -0.24, "HSE06-D3(BJ)": -0.2, "rev-vdW-DF2": -0.24, "RPBE": 0.22, "ωB97M-V": -0.19}, "agreement": "The slab's 4 methods with dispersion agree on the sign, and span 0.09 eV, or 60% of r²SCAN+rVV10's value. RPBE, without dispersion, has the opposite sign to r²SCAN+rVV10.", "zero_point_term_to_add_eV": {"r²SCAN+rVV10": 0.02}}, {"quantity": "desorption energy of what leaves", "definition": "The energy of the products apart less that of the path's end. It includes the surface's relaxation afterwards, and no barrier to it was searched for.", "eV": {"r²SCAN+rVV10": 0.2, "CCSD(T) on a cluster": 0.2, "HSE06-D3(BJ)": 0.22, "rev-vdW-DF2": 0.18, "RPBE": -0.04, "ωB97M-V": 0.21}, "agreement": "The slab's 4 methods with dispersion agree on the sign, and span 0.04 eV, or 20% of r²SCAN+rVV10's value. RPBE, without dispersion, has the opposite sign to r²SCAN+rVV10.", "zero_point_term_to_add_eV": {"r²SCAN+rVV10": -0.02}}], "rate_constants": {"about": "log₁₀ of rates in s⁻¹ over one saddle at one site, by harmonic transition-state theory. Each takes its method's energies, and r²SCAN+rVV10's quantum vibrations of the atoms that the zero-point terms cover, with those under 50 cm⁻¹ raised to that. The spread is that of the methods with dispersion. It isn't the whole error, since tunnelling, other paths, anharmonic motion and the other atoms' entropy are left out. None is given where a barrier is too low for the theory, or from a molecule that the method binds by under 3kT. They haven't been checked against measurements, and aren't rates of growth or etching.", "tables": [{"of": "From the gas over the saddle. It's for a free site and an ideal gas at 1 Torr, and holds while adsorbed molecules mostly desorb again. None is given where they would mostly fill the site.", "rates": [{"celsius": 300, "log10_per_second": {"r²SCAN+rVV10": -15.6, "CCSD(T) on a cluster": -16.3, "HSE06-D3(BJ)": -15.4, "rev-vdW-DF2": -14.1, "RPBE": -24.1, "ωB97M-V": -16.6}, "spread_in_decades": 2.5}, {"celsius": 400, "log10_per_second": {"r²SCAN+rVV10": -13.0, "CCSD(T) on a cluster": -13.6, "HSE06-D3(BJ)": -12.8, "rev-vdW-DF2": -11.8, "RPBE": -20.3, "ωB97M-V": -13.9}, "spread_in_decades": 2.1}, {"celsius": 500, "log10_per_second": {"r²SCAN+rVV10": -11.1, "CCSD(T) on a cluster": -11.6, "HSE06-D3(BJ)": -10.9, "rev-vdW-DF2": -10.0, "RPBE": -17.4, "ωB97M-V": -11.8}, "spread_in_decades": 1.8}]}, {"of": "From the path's start over the saddle. The molecule can desorb instead, so this doesn't rank gases by how readily they react.", "rates": [{"celsius": 300, "log10_per_second": {"r²SCAN+rVV10": -8.7, "CCSD(T) on a cluster": -9.4, "HSE06-D3(BJ)": -8.3, "rev-vdW-DF2": -7.9, "RPBE": null, "ωB97M-V": -9.7}, "spread_in_decades": 1.8}, {"celsius": 400, "log10_per_second": {"r²SCAN+rVV10": -6.0, "CCSD(T) on a cluster": -6.6, "HSE06-D3(BJ)": null, "rev-vdW-DF2": -5.3, "RPBE": null, "ωB97M-V": -6.9}}, {"celsius": 500, "log10_per_second": {"r²SCAN+rVV10": null, "CCSD(T) on a cluster": null, "HSE06-D3(BJ)": null, "rev-vdW-DF2": -3.4, "RPBE": null, "ωB97M-V": null}}]}, {"of": "Backwards from the path's end over the saddle. The molecule can desorb instead, so this doesn't rank gases by how readily they react.", "rates": [{"celsius": 300, "log10_per_second": {"r²SCAN+rVV10": -7.6, "CCSD(T) on a cluster": -9.1, "HSE06-D3(BJ)": -7.9, "rev-vdW-DF2": -7.0, "RPBE": null, "ωB97M-V": -9.0}, "spread_in_decades": 2.1}, {"celsius": 400, "log10_per_second": {"r²SCAN+rVV10": -5.0, "CCSD(T) on a cluster": -6.2, "HSE06-D3(BJ)": -5.2, "rev-vdW-DF2": null, "RPBE": null, "ωB97M-V": -6.2}}]}]}, "states": {"about": "All of these are r²SCAN+rVV10's, unless a key names another method. An atom's number is its place in the cell, and a bonded neighbour is any atom within about 1.3 times the sum of the covalent radii, which at a saddle can be a mere contact. Energies count from the surface before the step, with any arriving gas far away. An imaginary wavenumber is from DFT's curvature along a direction that the optimiser's model gave, so its size is a lower limit. Stiff vibrations are the harmonic ones above 1300 cm⁻¹, of the atoms around the reacting bonds alone. Bader's charges are left out where their basins were doubtful, and on a slab with covalent bonds between like atoms, where their signs can mislead. Löwdin's are on another scale, and are too positive by the electrons that their orbitals miss, as their mean shows. A slab's gap and edges are those of the whole thin slab at its k-points, surface states and underside included, so they aren't the material's own. Those points omit Γ, so they can overstate even the slab's gap, and serve only to compare states. Where a molecule has no bound empty level, its LUMO is a state of its box. The dipole is the whole cell's, and is positive where its positive end is on top.", "in_order": [{"state": "the surface before the step", "is": "a minimum", "lengths_Å": {"Ge8–Cl83": 2.14}, "bonded_neighbours_Å": {"Ge8": "Cl83 2.14, Ge5 2.41, Ge4 2.41, Ge20 2.43", "Cl83": "Ge8 2.14"}, "loewdin_charges_e": {"Ge8": 0.3, "Cl83": -0.18, "mean of all atoms": 0.03}, "gap_eV": {"r²SCAN+rVV10": 1.99, "HSE06-D3(BJ)": 2.4}, "band_edges_from_the_vacuum_eV": {"r²SCAN+rVV10": {"highest_filled": -6.7, "lowest_empty": -4.71}, "HSE06-D3(BJ)": {"highest_filled": -6.96, "lowest_empty": -4.56}}, "dipole_e_Å": -1.37}, {"state": "the arriving gas", "is": "a molecule of PH₃", "lengths_Å": {"P85–H86": 1.42}, "stiff_vibrations_per_cm": [2395, 2403, 2405], "bonded_neighbours_Å": {"P85": "H86 1.42, H87 1.42, H88 1.42", "H86": "P85 1.42"}, "loewdin_charges_e": {"P85": 0.06, "H86": 0.04, "mean of all atoms": 0.05}, "homo_lumo_gap_eV": {"r²SCAN+rVV10": 6.77, "HSE06-D3(BJ)": 6.92}}, {"state": "the path's start", "is": "a minimum", "energy_eV": -0.21, "lengths_Å": {"P85–Ge8": 5.49, "H86–Cl83": 3.67, "P85–H86": 1.42, "Ge8–Cl83": 2.15}, "stiff_vibrations_per_cm": [2394, 2402, 2408], "bonded_neighbours_Å": {"Ge8": "Cl83 2.15, Ge5 2.41, Ge4 2.41, Ge20 2.47", "Cl83": "Ge8 2.15", "P85": "H88 1.42, H87 1.42, H86 1.42", "H86": "P85 1.42"}, "loewdin_charges_e": {"Ge8": 0.31, "Cl83": -0.18, "P85": 0.05, "H86": 0.04, "mean of all atoms": 0.03}, "gap_eV": {"r²SCAN+rVV10": 1.91, "HSE06-D3(BJ)": 2.32}, "dipole_e_Å": -1.33}, {"state": "the saddle", "is": "a saddle", "energy_eV": 1.9, "lengths_Å": {"P85–Ge8": 2.36, "H86–Cl83": 1.37, "P85–H86": 1.87, "Ge8–Cl83": 3.3}, "angles_deg": {"H86–P85–Ge8": 88, "Cl83–Ge8–P85": 60, "P85–H86–Cl83": 128, "Ge8–Cl83–H86": 64}, "imaginary_wavenumber_per_cm": 104, "stiff_vibrations_per_cm": [1894, 2416, 2451], "bonded_neighbours_Å": {"Ge8": "P85 2.36, Ge5 2.40, Ge4 2.41, Ge20 2.49", "Cl83": "H86 1.37", "P85": "H88 1.41, H87 1.41, Ge8 2.36", "H86": "Cl83 1.37"}, "loewdin_charges_e": {"Ge8": 0.1, "Cl83": -0.19, "P85": 0.15, "H86": 0.2, "mean of all atoms": 0.03}, "gap_eV": {"r²SCAN+rVV10": 1.8, "HSE06-D3(BJ)": 2.21}, "dipole_e_Å": -1.11}, {"state": "the path's end", "is": "a minimum", "energy_eV": -0.15, "lengths_Å": {"P85–Ge8": 2.34, "H86–Cl83": 1.29, "P85–H86": 3.7, "Ge8–Cl83": 5.88}, "stiff_vibrations_per_cm": [2361, 2395, 2888], "bonded_neighbours_Å": {"Ge8": "P85 2.34, Ge4 2.42, Ge5 2.42, Ge20 2.47", "Cl83": "H86 1.29", "P85": "H88 1.42, H87 1.43, Ge8 2.34", "H86": "Cl83 1.29"}, "loewdin_charges_e": {"Ge8": 0.1, "Cl83": -0.2, "P85": 0.12, "H86": 0.26, "mean of all atoms": 0.03}, "gap_eV": {"r²SCAN+rVV10": 1.9, "HSE06-D3(BJ)": 2.31}, "dipole_e_Å": -1.42}, {"state": "the surface after the step", "is": "a minimum", "lengths_Å": {"P85–Ge8": 2.34}, "stiff_vibrations_per_cm": [2363, 2394], "bonded_neighbours_Å": {"Ge8": "P85 2.34, Ge4 2.42, Ge5 2.42, Ge20 2.47", "P85": "H88 1.42, H87 1.43, Ge8 2.34"}, "loewdin_charges_e": {"Ge8": 0.11, "P85": 0.1, "mean of all atoms": 0.03}, "gap_eV": {"r²SCAN+rVV10": 1.9, "HSE06-D3(BJ)": 2.31}, "band_edges_from_the_vacuum_eV": {"r²SCAN+rVV10": {"highest_filled": -6.49, "lowest_empty": -4.59}, "HSE06-D3(BJ)": {"highest_filled": -6.73, "lowest_empty": -4.42}}, "dipole_e_Å": -1.22}, {"state": "the leaving gas", "is": "a molecule of HCl", "lengths_Å": {"H86–Cl83": 1.28}, "stiff_vibrations_per_cm": [2970], "bonded_neighbours_Å": {"Cl83": "H86 1.28", "H86": "Cl83 1.28"}, "loewdin_charges_e": {"Cl83": -0.19, "H86": 0.28, "mean of all atoms": 0.05}, "homo_lumo_gap_eV": {"r²SCAN+rVV10": 7.77, "HSE06-D3(BJ)": 8.29}}]}, "structures": {"about": "Positions in Å of the reacting groups and the atoms that hold them, with the vacuum along +z. The slab is periodic in its plane, so two bonded atoms may be printed a cell apart. The minima and saddles are r²SCAN+rVV10's.", "the path's start": "Ge4 2.00 4.25 15.07; Ge5 6.00 4.25 15.07; Ge8 4.00 5.58 15.22; Ge20 4.00 7.09 13.27; Cl83 4.01 6.12 17.31; P85 4.41 3.14 20.13; H86 5.44 4.11 20.02; H87 4.16 3.45 21.49; H88 3.42 4.04 19.65", "the saddle": "Ge4 2.04 4.19 15.09; Ge5 6.04 4.18 14.88; Ge8 4.07 5.47 15.34; Ge20 4.01 7.07 13.44; Cl83 3.64 8.39 16.82; P85 4.38 5.69 17.68; H86 4.53 7.54 17.41; H87 4.71 4.34 17.93; H88 3.02 5.63 18.03", "the path's end": "Ge4 2.05 4.29 15.07; Ge5 5.94 4.28 15.04; Ge8 4.00 5.68 15.38; Ge20 4.01 7.05 13.32; Cl83 3.76 9.23 20.06; P85 4.08 6.19 17.66; H86 3.98 9.68 18.88; H87 4.37 4.82 17.89; H88 2.69 5.97 17.81"}, "run_times": ["relaxations with the learned potential PET-MAD and D3(BJ) (84 atoms): 39 s on 8 vCPUs (AMD EPYC).", "search for the step's paths with the learned potential PET-MAD and D3(BJ) (88 atoms): 1,547 s on 16 vCPUs (AMD EPYC).", "r²SCAN+rVV10 relaxation in our DFT code, with the learned potential PET-MAD choosing the steps, 4 runs (84 to 88 atoms): 73 to 147 s each on 16 vCPUs (AMD EPYC, Intel Xeon).", "r²SCAN+rVV10 single point in our DFT code, with a search for lower electronic states, 7 runs (84 to 88 atoms): 143 to 279 s each on 16 vCPUs (AMD EPYC, Intel Xeon).", "r²SCAN+rVV10 relaxation of a molecule in our DFT code, with the learned potential PET-MAD choosing the steps, 3 runs (2 to 4 atoms): 12 to 28 s each on 8 vCPUs (AMD EPYC, Intel Xeon).", "r²SCAN+rVV10 single point of a molecule in our DFT code, with a search for lower electronic states, 2 runs (2 to 4 atoms): 16 to 32 s each on 8 vCPUs (AMD EPYC, Intel Xeon).", "r²SCAN+rVV10 search for saddles and their ends in our DFT code, with the learned potential PET-MAD choosing the steps (88 atoms): 1,713 s on 16 vCPUs (Intel Xeon).", "rev-vdW-DF2 single point of a molecule in our DFT code, with a search for lower electronic states, 2 runs (2 to 4 atoms): 9 to 32 s each on 8 vCPUs (AMD EPYC, Intel Xeon).", "RPBE single point of a molecule in our DFT code, with a search for lower electronic states, 2 runs (2 to 4 atoms): 6 to 14 s each on 8 vCPUs (AMD EPYC, Intel Xeon).", "HSE06-D3(BJ) single point of a molecule in our DFT code, with a search for lower electronic states, 2 runs (2 to 4 atoms): 10 to 34 s each on 8 vCPUs (AMD EPYC, Intel Xeon).", "ωB97M-V single point of a molecule in our DFT code, with a search for lower electronic states, 2 runs (2 to 4 atoms): 29 to 46 s each on 8 vCPUs (AMD EPYC, Intel Xeon).", "rev-vdW-DF2 single point in our DFT code, with a search for lower electronic states (84 atoms): 103 s on 16 vCPUs (AMD EPYC).", "RPBE single point in our DFT code, with a search for lower electronic states (84 atoms): 72 s on 16 vCPUs (AMD EPYC).", "HSE06-D3(BJ) single point in our DFT code, with a search for lower electronic states (84 atoms): 20 s on one H200.", "ωB97M-V single point in our DFT code, with a search for lower electronic states (84 atoms): 62 s on one H200.", "rev-vdW-DF2 single points on 4 structures in our DFT code, with a search for lower electronic states (88 atoms): 487 s on 16 vCPUs (AMD EPYC).", "RPBE single points on 4 structures in our DFT code, with a search for lower electronic states (88 atoms): 385 s on 16 vCPUs (AMD EPYC).", "HSE06-D3(BJ) single points on 4 structures in our DFT code, with a search for lower electronic states (88 atoms): 5,520 s on 16 vCPUs (Intel Xeon).", "ωB97M-V single points on 4 structures in our DFT code, with a search for lower electronic states (88 atoms): 32,460 s on 16 vCPUs (Intel Xeon).", "r²SCAN+rVV10 force constants by finite differences in our DFT code, 5 runs (84 to 88 atoms): 500 to 1,517 s each on 16 vCPUs (AMD EPYC, Intel Xeon).", "r²SCAN+rVV10 force constants by finite differences in our DFT code, 2 runs (2 to 4 atoms): 36 to 37 s each on 8 vCPUs (AMD EPYC, Intel Xeon).", "single points of a molecule or a capped cluster in HSE06-D3(BJ), ωB97M-V, r²SCAN+rVV10, in a triple-zeta basis, in our DFT code, 7 runs (2 to 18 atoms): 3 to 31 s each on 8 vCPUs (AMD EPYC, AMD EPYC 9755, Intel Xeon).", "CCSD(T) of a molecule or a capped cluster in a triple-zeta basis, with MP2 in a quadruple-zeta one, in our DFT code, 5 runs (14 to 18 atoms): 63 to 551 s each on 16 vCPUs (AMD EPYC, Intel Xeon).", "CCSD(T) of a molecule or a capped cluster in a triple-zeta basis, with MP2 in a quadruple-zeta one, in our DFT code, 2 runs (2 to 4 atoms): 3 to 6 s each on 8 vCPUs (AMD EPYC, AMD EPYC 9755)."]}